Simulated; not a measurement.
{"what": "The passage of one Mg atom through monolayer h-BN with a six-atom hole (one ring).", "series": ["Metals through monolayer h-BN with a six-atom hole (one ring) (the metal changes)", "Mg through openings in monolayer h-BN (the opening changes)", "Mg through sheets with a six-atom hole (one ring) (the sheet changes)"], "method": "Plane-wave PAW DFT in our DFT code, with a smooth cutoff about 510 eV, Gaussian smearing of 0.01 eV, a dipole correction and a search for lower electronic states at each minimum and top. Structures, and every value that names no other method, are from r²SCAN+rVV10 on Γ alone, at its own lattice constant. The values of HSE06+rVV10, rev-vdW-DF2, RPBE are single points at those structures, and not their own minima or saddles. HSE06's rVV10 has our DFT code's own fitted damping. RPBE has no dispersion. The periodic cell is neutral, with one guest, and the sheet free-standing, with no substrate, metal film or field. Energies are static, with no zero-point or thermal terms, and with collinear spin and no spin–orbit coupling.", "search": "The learned potential PET-MAD-S 1.6 proposed the structures: it dropped the atom on up to ten spots of each face (or of one, where they're alike) and put it at 16 random places in the sheet, all within 3.5 Å of the defect's middle. The minima and tops given here were then relaxed in r²SCAN+rVV10, with every atom free and the cell fixed, the tops by a climbing elastic band. The atom was also dropped into the widest channel in r²SCAN+rVV10 itself. The path is the lowest over all those hops, which may be joined through copies by symmetry. Hops that looked far lower than the highest weren't climbed. No path was tried on which the atom stays behind in place of one of the sheet's, so a lower route may exist.", "lab_check": "The barriers are unchecked, as we found no measured one for a metal's passage through a known opening. Against related measurements, mostly on supported sheets or bulk crystals, r²SCAN+rVV10 missed two of our marks. Taking a top under the free atom's energy plus 0.3 eV as passable, it gave 4 of 5 reported outcomes (3 of them inferred with DFT's help), but not the only one that was blocked, Au at bilayer silica. For K on graphene it gave a binding 46% (0.46 eV) stronger, and a height just over 7% lower, than those on graphite, against marks of 25% and 7%. It met our marks on 6 bond lengths in graphene's holes (1.2% off on average; 4 are EXAFS fits of N-doped carbon powders) and on adatoms' sites and magnetism (5 of 6 right, but not Co's site).", "known_errors": "The search can miss a lower path or minimum. A second one, with other random starts and twice the effort, moved 5 of 58 random cases' barriers by over 0.1 eV: one down by 0.4 eV (53%), and four up by 8 to 14%. Another learned potential led DFT to a barrier over 0.1 eV lower in 2 of 27 (by 4 to 5%), and to such a deeper minimum in 1 of 28 (by 7% of its binding). Cells about twice as large moved 10 barriers by 0.05 eV on average (1.5% of their mean, but 45% of the smallest), and their binding energies by up to 7%, though the cases that depend most on the k-mesh weren't among them. In 4 cases VASP, on the same structures, differed by up to 0.02 eV in the barrier (at most 8%) and up to 0.13 eV in the binding energy (29% of that one).", "definitions": "A minimum counts if the guest has pulled none of the sheet's atoms from its place and lies within 4.3 Å of the defect's axis, or else only where no other was found. A landing is the lowest such one that an atom dropped from that side relaxed into, which can lie within the sheet, or at which the proposed paths stopped at over 0.5 Å from the middle on that side, if the way from there has the same top. A barrier is the path's top over that landing, so it leaves out the energy to get away again afterwards. The binding energy is the free atom's and the empty sheet's, less that of the deepest minimum that counts, which needn't lie on the path. A height is over the sheet's middle plane, as that lies about the atom. The solid metal is hcp Mg.", "empty_sheet": {"cell": "B33N33", "unstrained_lattice_constant_A": 2.499, "faces_are_alike": true, "widest_straight_channel_radius_to_the_nuclei_A": 2.84, "buckling_A": 0.01, "cell_moment_muB": {"r²SCAN+rVV10": 0.0, "HSE06+rVV10": 0.0, "rev-vdW-DF2": 0.0, "RPBE": 0.0}, "highest_filled_and_lowest_empty_level_from_the_upper_vacuum_eV": {"r²SCAN+rVV10": [-5.41, -2.42], "HSE06+rVV10": [-6.14, -2.23]}, "about": "This is the lowest form that was found from starts near the plain cut. One whose atoms have hopped to other sites could be lower.", "largest_move_as_the_opening_relaxed_A": 0.33}, "free_atom_moment_muB": {"r²SCAN+rVV10": 0.0, "HSE06+rVV10": 0.0, "rev-vdW-DF2": 0.0, "RPBE": 0.0}, "outcome": "From above the atom relaxes as far as it does from below, so no barrier was found on the way in. What holds it back is the depth of its minimum. In r²SCAN+rVV10 the opening holds the atom 3.9 eV more tightly than the perfect sheet does, so getting away costs more than passing.", "energies": {"barrier_from_above_eV": {"r²SCAN+rVV10": 0.0}, "binding_energy_eV": {"r²SCAN+rVV10": 4.05, "HSE06+rVV10": 3.76, "rev-vdW-DF2": 3.51, "RPBE": 3.25}, "deepest_minimum_over_the_solid_metal_eV": {"r²SCAN+rVV10": -2.23}, "deepest_minimum_over_an_adatom_on_the_perfect_sheet_eV": {"r²SCAN+rVV10": -3.9, "HSE06+rVV10": -3.59, "rev-vdW-DF2": -3.36, "RPBE": -3.3}}, "agreement": {"binding_energy": "The 4 functionals span 0.80 eV (20% of r²SCAN+rVV10's value), and agree on the sign."}, "landing_from_above": {"height_A": -0.0, "nearest_neighbours_A": {"N": [2.04]}, "guest_hirshfeld_moment_muB": 0.34, "guest_bader_charge_e": 1.6, "largest_move_of_a_sheet_atom_A": 0.24, "cell_moment_muB": {"r²SCAN+rVV10": 2.0, "HSE06+rVV10": 2.0, "rev-vdW-DF2": 2.0, "RPBE": 2.0}, "highest_filled_and_lowest_empty_level_from_the_upper_vacuum_eV": {"r²SCAN+rVV10": [-5.28, -3.29], "HSE06+rVV10": [-5.8, -3.39]}}, "structures": {"about": "Cartesian positions in Å, from r²SCAN+rVV10, of the guest and of 24 of the sheet's atoms about its way.", "cell": [[14.996, 0.0, 0.0], [-7.498, 12.987, 0.0], [0.0, 0.0, 14.0]], "empty": ["B -1.15 3.59 0.00", "N 0.00 2.84 0.00", "B 2.54 -2.80 0.00", "N 3.76 -3.61 0.00", "N 2.46 -1.42 0.00", "B 2.79 1.61 0.00", "N 3.77 0.70 0.00", "B 1.15 3.59 0.00", "N 2.49 2.91 0.01", "B 3.69 -0.80 0.00", "N 5.00 -1.45 0.00", "B 5.03 1.44 0.00", "B 3.77 3.64 0.01", "N -3.77 0.70 0.00", "B -1.27 -5.08 0.00", "B -2.54 -2.80 0.00", "N -1.28 -3.61 0.00", "B -3.69 -0.80 0.00", "N -2.46 -1.42 0.00", "B -2.79 1.61 0.00", "N -2.49 2.91 -0.01", "B 1.27 -5.08 0.00", "B 0.00 -3.22 0.00", "N 1.28 -3.61 0.00"], "landing_from_above": ["Mg 0.70 -0.41 0.00", "B -1.15 3.58 0.01", "N 0.00 2.81 0.01", "B 2.51 -2.84 -0.01", "N 3.75 -3.60 -0.01", "N 2.47 -1.42 -0.01", "B 2.58 1.48 0.00", "N 3.76 0.71 -0.01", "B 1.19 3.56 0.00", "N 2.50 2.88 0.00", "B 3.71 -0.75 -0.01", "N 5.00 -1.45 -0.01", "B 5.01 1.44 -0.01", "B 3.75 3.61 0.00", "N -3.77 0.70 0.00", "B -1.25 -5.05 0.00", "B -2.48 -2.81 0.01", "N -1.24 -3.61 0.00", "B -3.68 -0.79 0.00", "N -2.44 -1.41 0.01", "B -2.81 1.62 0.00", "N -2.49 2.92 0.01", "B 1.26 -5.06 0.00", "B 0.00 -2.98 0.00", "N 1.26 -3.61 0.00"]}, "run_times": ["relaxation with r²SCAN+rVV10 in our DFT code (2 atoms): 4 s on 8 vCPUs (AMD EPYC).", "starting structures, relaxed by the learned potential PET-MAD-S 1.6 (66 atoms): 75 s on 4 vCPUs (AMD EPYC).", "r²SCAN+rVV10 relaxations in our DFT code, with searches for lower electronic states, 23 runs (66 to 67 atoms): 25 to 676 s each on 16 vCPUs (AMD EPYC, Intel Xeon).", "a search for resting places and paths, by the learned potential PET-MAD-S 1.6 (67 atoms): 168 s on 8 vCPUs (AMD EPYC).", "single points in our DFT code, with searches for lower electronic states, by r²SCAN+rVV10, rev-vdW-DF2, RPBE, 3 runs (1 to 67 atoms): 45 to 287 s each on 16 vCPUs (AMD EPYC, Intel Xeon).", "HSE06+rVV10 single point in our DFT code, started from r²SCAN+rVV10's, with searches for lower electronic states (67 atoms): 32 s on one H100.", "HSE06+rVV10 single point in our DFT code, started from r²SCAN+rVV10's, with searches for lower electronic states, 2 runs (1 to 66 atoms): 15 to 21 s each on one H200.", "r²SCAN+rVV10 relaxation of the solid metal in our DFT code (2 atoms): 10 s on 8 vCPUs (AMD EPYC)."]}